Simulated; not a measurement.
{"formula": "InNbB2O6", "space_group": "Pmn2_1", "property": "Bader charges", "method": {"name": "r²SCAN, with Bader's analysis of the density", "program": "our DFT code", "known_error": "In our tests on over 100 crystals, our DFT code's and VASP's mean charges of an element differed by 0.01 e in the median, and by about 0.3 e at most, in perchlorates, where our DFT code's match a calculation with all the electrons."}, "notes": ["Sites are numbered by element in the order of the structure's list, and are given only where an element's atoms differ by 0.05 e or more.", "A Bader charge is not an oxidation state: in a salt it's usually smaller, and in an alloy it also counts how the atoms share the space.", "Our own script averages the atoms' charges, and gives any maximum of the density on a bond between two like atoms of a non-metal or metalloid to those atoms.", "The remaining notes are on the crystal's structure and ground state.", "The gap in r²SCAN is typically 20 to 30% too narrow, by our tests."], "structure": {"cell": {"a": 7.544, "b": 3.966, "c": 9.432}, "sites": [["In", "2a", 0, 0.1335, 0], ["Nb", "2a", 0, 0.6795, 0.3902], ["B", "4b", 0.1652, 0.471, 0.6785], ["O", "2a", 0, 0.1303, 0.3936], ["O", "2a", 0, 0.4117, 0.7413], ["O", "4b", 0.1799, 0.6187, 0.5497], ["O", "4b", 0.1912, 0.6289, 0.2532]], "relaxed_in": "r²SCAN", "starting_structure": "a calculated one from the Open Quantum Materials Database"}, "values": {"mean_charges_e": {"In": 0.88, "Nb": 2.93, "B": 2.43, "O": -1.44}, "charges_of_unlike_sites_e": {"O1": -1.12, "O2": -1.64, "O3": -1.49, "O4": -1.46}, "mean_basin_volumes_Å3": {"In": 30.8, "Nb": 9.0, "B": 1.7, "O": 16.3}}, "ground_state": {"method": "r²SCAN", "program": "our DFT code", "energy_above_hull_meV_per_atom": 55, "magnetic_order": "none"}, "run_times": {"this_property": ["Our DFT code, r²SCAN single point with Bader charges (20 atoms, 144 k-points): 46 s on 4 vCPUs (AMD EPYC)."]}}